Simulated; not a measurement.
{"formula": "WPt12Al3", "space_group": "P4/mmm", "property": "orbital make-up of the electronic states", "method": {"name": "r²SCAN, with Löwdin's projections of the states", "program": "our DFT code", "known_error": "In our tests on 61 crystals, our DFT code and VASP agreed within 0.05 eV on a centre and 1 point on a share nine times in ten, but another choice of orbitals often changes a share by 10 to 60% of itself, and typically moves a centre by 0.1 eV, or by 0.3 for an early metal's d and 0.7 for a metal's p."}, "notes": ["Our DFT code projects the states on free atoms' orbitals, made orthogonal by Löwdin's method, and our own script averages over energy, so counts and shares are approximate.", "A shell's centre is the mean energy of the middle 80% of its filled states, over all its element's atoms, and its marks are the means around their 10% and 90% points. Its count includes its share of the bonds, so a formally empty shell has one too.", "Energies are from the Fermi level, and states are counted down to −12 eV, or −17 for W 5d and Al 3p. A shell may have gaps between its marks, so its centre is a mean and needn't be a level. Weight in a distant band can pull a mark far out, and the centre too.", "Densities of states are of both spins, and are converged to about 5%, except beside narrow peaks and in dips. Those at the Fermi level are averaged over about 0.1 eV, so beside a steep edge they take in its tail.", "The rest of the states lies in shells that aren't named, such as most elements' outer s, or in no orbital, as between the atoms. Most metals' empty p shells aren't projected on, so their neighbours' counts and shares take in part of that weight.", "These states are calculated without spin–orbit coupling, which would split Pt 5d and W 5d."], "caution": "The crystal's structure or ground state is in some doubt; see the notes after the results.", "values": {"filled_shells": {"W 5d": {"electrons_per_atom": 4.7, "centre_eV": -4.23, "lower_mark_eV": -7.2, "upper_mark_eV": -0.9}, "Pt 5d": {"electrons_per_atom": 8.9, "centre_eV": -3.87, "lower_mark_eV": -6.6, "upper_mark_eV": -1.3}, "Al 3p": {"electrons_per_atom": 2.1, "centre_eV": -5.11, "lower_mark_eV": -8.2, "upper_mark_eV": -1.8}}, "states_at_the_fermi_level_per_eV_per_atom": 0.49, "mean_states_per_eV_per_atom_in_ranges_from_the_fermi_level": {"−1.5 to 0 eV": 0.67, "−0.3 to 0 eV": 0.54, "0 to 0.3 eV": 0.43, "0 to 1.5 eV": 0.51}, "shares_at_the_fermi_level_percent": {"Pt 5d": 77, "W 5d": 15, "Al 3p": 3, "the rest": 4}, "states_at_the_fermi_level_per_eV_per_atom_of_its_element": {"W 5d": 1.17, "Pt 5d": 0.5, "Al 3p": 0.087}}, "structure": {"cell": {"a": 3.906, "c": 15.633}, "sites": [["W", "1a", 0, 0, 0], ["Pt", "1c", 0.5, 0.5, 0], ["Pt", "1d", 0.5, 0.5, 0.5], ["Pt", "2h", 0.5, 0.5, 0.2495], ["Pt", "4i", 0, 0.5, 0.1234], ["Pt", "4i", 0, 0.5, 0.376], ["Al", "1b", 0, 0, 0.5], ["Al", "2g", 0, 0, 0.2603]], "relaxed_in": "r²SCAN", "starting_structure": "a calculated one from the Alexandria database"}, "ground_state": {"method": "r²SCAN", "program": "our DFT code", "energy_above_hull_meV_per_atom": 19, "magnetic_order": "antiferromagnetic", "kind_of_order_is_decided_in_this_method": false}, "notes_on_the_results": {"notes": ["Within 1.5 eV of the Fermi level the density of states, per eV and atom and averaged over about 0.1 eV, is highest (1.09) at −1.45 eV. Within 1.5 eV of the Fermi level it is lowest (0.34) at +0.50 eV.", "The remaining notes are on the crystal's structure and ground state.", "The magnetic order is undecided, since the lowest states are too close to rank with confidence. Only some starts reach its moments, and DFT often gives such a metal moments that the real one lacks, so this one's may not be real."]}, "run_times": {"this_property": ["Our DFT code, r²SCAN single point with density of states, 3 runs (32 atoms, 867-point k-mesh for the density of states, spin-polarised): from 4.6 min (243 k-points) to 10 min (588 k-points) on 16 vCPUs (Intel Xeon), summing to 24 min."]}}